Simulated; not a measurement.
{"title": "As₂(g) → As₂*, on H-covered GaP(001)-2×2", "sort": "adsorption of a growth species", "process": "epitaxy on GaP from the vapour, or its doping, pretreatment or contamination", "equation": "As₂(g) → As₂*", "surface": "H-covered GaP(001)-2×2: rows of P dimers. One atom of each dimer bears H. In the equation, * marks a group on the surface.", "molecules": ["diarsenic"], "series": [{"series": "adsorption of a growth species, as the crystal changes (reaction: As₂(g) → As₂*; face: (001)-2×2; cover: H)", "what_changes": "the crystal", "here": "GaP"}, {"series": "adsorption of a growth species, as the reaction changes (crystal: GaP; face: (001)-2×2; cover: H)", "what_changes": "the reaction", "here": "As₂(g) → As₂*"}], "method": {"slab": "The slab has 7 atomic layers, and was built at the bulk's r²SCAN+rVV10 lattice constants. Its lowest two layers are held, as is the underside's ending of H on three dangling bonds in four. The top's reconstruction and cover were chosen, and weren't tested against others. For this record DFT relaxed all but the 28 held atoms of the slab's 72 (Ga₂₄P₃₂H₁₆), in a periodic cell of 10.87 by 10.87 Å at 90° (1.18 nm²) that is 25 Å high. Any DFT that went into making the slab beforehand, as for its lattice constants, was done in our DFT code, another plane-wave PAW code.", "dft": "Plane-wave PAW DFT in VASP 6.6.1, with a cutoff of 500 eV, a 2×2 mesh of k-points shifted from Γ by 0.5 and 0.5 of a step, Gaussian smearing of 0.02 eV and a dipole correction. Each gas is one molecule in a box, at the same cutoff. The PAW datasets are VASP's As_d, Ga_d, H_GW and P_h, whose projectors are applied in real space on slabs. Structures were converged on r²SCAN+rVV10's own forces, to 0.03 eV/Å unless a doubt says otherwise, by our optimiser, in which a learned potential only chooses the next point. Each energy is then a single point from a fresh start, with its total moment held at a whole number. Where a closed shell on a slab had orbitals that polarise easily, or a narrow gap, a start with opposed moments was tried too, and a triplet if that won, if the gap was narrow or, in r²SCAN+rVV10, if one atom had filled and empty levels close together. A molecule with a small gap was tried at other total moments. Other methods began from r²SCAN+rVV10's moments, and on a slab kept an open shell's total. The lowest state is given, and that search can miss a lower one. The values in HSE06-D3(BJ), rev-vdW-DF2 and RPBE are such single points on r²SCAN+rVV10's structures, and not those methods' own minima or saddles. RPBE has no dispersion term, so can put a state that dispersion binds, as it does a large adsorbed molecule, far too high. Short launches in RPBE start each run, seed its spins, and print the charges of r²SCAN+rVV10's orbitals, which they then hold still. Their energies and forces, of which VASP can warn, aren't used.", "search": "Where a state's sites or forms were searched, that was done with the potential PET-MAD (PET-MAD-S 1.6, learned from r²SCAN without spin), with D3(BJ) added. DFT relaxed the lowest few, and its lowest is given, passing over any that were seen to have split or swapped atoms. A lower form may exist. Further starts, with the molecule across two opened dimers, were built by rule. The potential also began with the molecule inside the surface's bonds, and from the forms that like molecules took on like faces."}, "known_errors": ["This sort of step hasn't been checked against measurements. Where 17 of our saddles' energies from the gas were set against experiments, mostly for small molecules on silicon and metals, r²SCAN+rVV10 was off by 0.38 eV on average (70% of their mean size), and too low in 16. On the same structures the error was 0.30 eV (55%) in rev-vdW-DF2, 0.28 eV (51%) in RPBE. These checks, and any counts of repeated searches, are from calculations in our DFT code, another code. On our DFT code's structures for 81 cases, VASP's barriers and energies differed from that code's by a mean 0.016 eV in r²SCAN+rVV10 (1.4% of their mean size), by 0.009 eV or less in HSE06-D3(BJ) and RPBE (under 1%), and by 0.031 eV in rev-vdW-DF2 (3%). In the 38 quickest of 64 cases that were repeated whole, r²SCAN+rVV10's values differed by a median 0.013 eV (1%). But three of those searches ended with another path or site, and had values up to fourfold, or 1.5 eV, apart.", "In our DFT code, a finer k-mesh moved barriers and reaction energies by under 0.01 eV on average (under 1%), and by 0.17 eV at most.", "Energies are electronic ones, extrapolated to no smearing, with no zero-point, thermal or entropy terms and no spin–orbit coupling. They hold for this slab and coverage, and the slab's size wasn't varied for this case."], "doubts": ["Some of these results are doubtful; see the notes after them."], "values": [{"quantity": "adsorption energy", "definition": "The energy with the molecule in the lowest place that was found, less that of the surface and the molecule apart, so it's negative where it binds. No path from the gas was calculated. Forms in which it takes a covering atom from the surface, which can lie lower, were passed over.", "eV": {"r²SCAN+rVV10": -2.53, "HSE06-D3(BJ)": -2.8, "rev-vdW-DF2": -2.28, "RPBE": -1.54}, "agreement": "The slab's 3 methods with dispersion agree on the sign, and span 0.52 eV, or 21% of r²SCAN+rVV10's value. RPBE, without dispersion, has the same sign as r²SCAN+rVV10."}], "notes": ["HSE06-D3(BJ)'s exact exchange is on VASP's coarser grid (PRECFOCK = Fast). "], "states": {"about": "All of these are r²SCAN+rVV10's, unless a key names another method. An atom's number is its place in the cell, and a bonded neighbour is any atom within about 1.3 times the sum of the covalent radii, which at a saddle can be a mere contact. A slab's gap and edges are those of the whole thin slab at its k-points, surface states and underside included, so they aren't the material's own. Those points omit Γ, so they can overstate even the slab's gap, and serve only to compare states. Where a molecule has no bound empty level, its LUMO is a state of its box. The dipole is the whole cell's, and is positive where its positive end is on top. Bader's charges are left out where their basins were doubtful, and on a slab with covalent bonds between like atoms, where their signs can mislead. Hirshfeld's are on another scale, and are usually several times smaller. ", "each": [{"state": "the surface", "formula": "Ga₂₄P₃₂H₁₆", "forms_relaxed_by_dft": 1, "gap_eV": {"r²SCAN+rVV10": 1.89, "HSE06-D3(BJ)": 2.46}, "band_edges_from_the_vacuum_eV": {"r²SCAN+rVV10": {"highest_filled": -5.05, "lowest_empty": -3.16}, "HSE06-D3(BJ)": {"highest_filled": -5.35, "lowest_empty": -2.9}}, "dipole_e_Å": -0.24}, {"state": "As₂ in the gas", "formula": "As₂", "bonded_neighbours_Å": {"As1": "As2 2.09", "As2": "As1 2.09"}, "hirshfeld_charges_e": {"As1": 0.0, "As2": 0.0}, "homo_lumo_gap_eV": {"r²SCAN+rVV10": 3.45, "HSE06-D3(BJ)": 4.02}}, {"state": "As₂ on the surface", "formula": "Ga₂₄As₂P₃₂H₁₆", "forms_relaxed_by_dft": 11, "bonded_neighbours_Å": {"As73": "P1 2.34, P3 2.34, As74 2.64", "As74": "P5 2.34, P4 2.34, As73 2.64"}, "hirshfeld_charges_e": {"As73": 0.07, "As74": 0.07}, "gap_eV": {"r²SCAN+rVV10": 1.85, "HSE06-D3(BJ)": 2.42}, "band_edges_from_the_vacuum_eV": {"r²SCAN+rVV10": {"highest_filled": -5.14, "lowest_empty": -3.29}, "HSE06-D3(BJ)": {"highest_filled": -5.44, "lowest_empty": -3.01}}, "dipole_e_Å": -0.28, "positions_Å": "P1 4.25 1.41 15.23; P3 1.60 4.02 14.94; P4 6.65 4.21 14.94; P5 3.98 6.83 15.24; As73 3.22 3.16 16.39; As74 5.02 5.09 16.39"}]}, "notes_on_the_results": {"doubts": ["With the molecule on it, the slab's own P1–P3 and P4–P5 parted, so the adsorption energy includes that opening."]}, "run_times": ["relaxations with the learned potential PET-MAD and D3(BJ), 2 runs (74 atoms): 72 to 292 s each on 8 vCPUs (AMD EPYC, Intel Xeon).", "r²SCAN+rVV10 relaxation in VASP, with the learned potential PET-MAD choosing the steps, 12 runs (72 to 74 atoms): 622 to 4,947 s each on 32 vCPUs (AMD EPYC, Intel Xeon).", "r²SCAN+rVV10 single point in VASP, after a rough start in RPBE, 12 runs (72 to 74 atoms): 378 to 2,003 s each on 32 vCPUs (AMD EPYC, Intel Xeon).", "rev-vdW-DF2 single point in VASP, after a rough start in RPBE, 2 runs (72 to 74 atoms): 294 to 1,246 s each on 16 vCPUs (AMD EPYC, Intel Xeon).", "RPBE single point in VASP, after a rough start in RPBE, 2 runs (72 to 74 atoms): 258 to 608 s each on 16 vCPUs (AMD EPYC).", "HSE06-D3(BJ) single point in VASP, after a rough start in RPBE, 2 runs (72 to 74 atoms): 2,127 to 4,849 s each on 32 vCPUs (AMD EPYC, Intel Xeon).", "r²SCAN+rVV10 relaxation of a molecule in VASP, with the learned potential PET-MAD choosing the steps (2 atoms): 71 s on 8 vCPUs (Intel Xeon).", "r²SCAN+rVV10 single point of a molecule in VASP, after a rough start in RPBE (2 atoms): 193 s on 8 vCPUs (AMD EPYC).", "rev-vdW-DF2 single point of a molecule in VASP, after a rough start in RPBE (2 atoms): 94 s on 8 vCPUs (AMD EPYC).", "RPBE single point of a molecule in VASP, after a rough start in RPBE (2 atoms): 54 s on 8 vCPUs (AMD EPYC).", "HSE06-D3(BJ) single point of a molecule in VASP, after a rough start in RPBE (2 atoms): 36 s on 8 vCPUs (AMD EPYC)."]}